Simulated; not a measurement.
{"formula": "MgZn4S5", "space_group": "P3m1", "property": "point defect", "of": {"defect": "Li on Zn's site", "site": ["Zn", "1a", 0, 0, 0.7991]}, "method": {"name": "HSE06 supercell at one k-point, with the atoms held where r²SCAN left them after a search in PBEsol, and corrected for its size", "program": "VASP 6.6.1, with our DFT code for the band gap and the permittivities, and pydefect 0.10.1 for the correction", "known_error": "Only two deep acceptors' levels were checked, which were 0.06 and 0.13 eV deeper than measured; it binds localised holes less deeply than our study in r²SCAN, by up to 2 eV in the widest gaps."}, "notes": ["This Li has no valence electron left to give once the defect's charge is −1, so at +1 the further holes are on the host's atoms. Only the nearest neighbours are listed, so longer bonds may be left out.", "The remaining notes are on the crystal's structure and ground state.", "The gap in r²SCAN is typically 20 to 30% too narrow, by our tests."], "caution": "Some of these results are doubtful; see the notes after them.", "values": {"host_band_gap_eV": 3.45, "stable_charges": null, "transition_levels": [{"charges": "+1/0", "above_valence_band_eV": null, "below_conduction_band_eV": null}, {"charges": "0/-1", "above_valence_band_eV": null, "below_conduction_band_eV": null}]}, "structure": {"cell": {"a": 3.844, "c": 31.549}, "sites": [["Mg", "1a", 0, 0, 0], ["Mg", "1a", 0, 0, 0.2048], ["Zn", "1a", 0, 0, 0.4055], ["Zn", "1a", 0, 0, 0.6023], ["Zn", "1a", 0, 0, 0.7991], ["Zn", "1b", "1/3", "2/3", 0.1022], ["Zn", "1b", "1/3", "2/3", 0.3071], ["Zn", "1b", "1/3", "2/3", 0.5039], ["Zn", "1b", "1/3", "2/3", 0.7007], ["Zn", "1b", "1/3", "2/3", 0.8974], ["S", "1a", 0, 0, 0.1269], ["S", "1a", 0, 0, 0.3313], ["S", "1a", 0, 0, 0.5281], ["S", "1a", 0, 0, 0.725], ["S", "1a", 0, 0, 0.9221], ["S", "1b", "1/3", "2/3", 0.0283], ["S", "1b", "1/3", "2/3", 0.2331], ["S", "1b", "1/3", "2/3", 0.4297], ["S", "1b", "1/3", "2/3", 0.6266], ["S", "1b", "1/3", "2/3", 0.8233]], "relaxed_in": "r²SCAN", "starting_structure": "a calculated one from the Alexandria database"}, "ground_state": {"method": "r²SCAN", "program": "our DFT code", "energy_above_hull_meV_per_atom": 18, "magnetic_order": "none"}, "notes_on_the_results": {"notes": ["Charges from +1 to −1 were calculated, in a supercell of 180 atoms whose images lie 11.5 Å apart. There, at one mean-value k-point, away from Γ, VASP relaxed eleven defect structures with PBEsol, and then, with r²SCAN, the best at each charge that the defect held. A relaxation stops, often at its first step in the second functional, once it is predicted to gain under 4 meV more in the first or 8 meV in the second, and that gain is counted. One that runs out of steps may have up to 50 meV left. The size correction (after Kumagai and Oba) uses a static permittivity of 8.0 to 8.2 by axis. Of three sites it is on the one that is lowest at a charge of −1, by 0.01 and 0.01 eV in PBEsol. Its other charges were started only there, and on another site its levels may differ. Of the eight sites that Zn has, only three were calculated.", "VASP then ran HSE06 on four of the defect's structures and on the perfect cell, with the atoms held. Those are the states that were stable in r²SCAN or might become so, and the hybrid hasn't tested any other charge. The valence-band top is the perfect cell's highest level, moved by r²SCAN's step from its k-point to the true top, and the gap of 3.5 eV is HSE06's by our DFT code.", "As the Fermi level rises through the gap, the defect's charge seems to go from +1 to 0, then −1. (+1/0) isn't settled: at a charge of 0, the study in r²SCAN, with self-interaction taken out, traps its hole, and the hybrid binds it less than that study does, and by under 0.6 eV if at all, on a structure from that study. The charge of +1 may not be stable at all, since the state at a charge of 0 may lie lower. (0/−1) isn't settled: at a charge of 0, the study in r²SCAN, with self-interaction taken out, traps its hole, and the hybrid binds it less than that study does, and by under 0.6 eV if at all, on a structure from that study. Whatever that state's energy, the charges +1 and −1 cross 0.16 eV above the valence-band top and 3.29 eV below the conduction-band bottom, so the acceptor level is at least that deep.", "Counting from the valence-band top, the study from r²SCAN's energies, in the same gap, has (0/−1) at 0.40 eV. That study's energy at a charge of 0 isn't plain r²SCAN's, whose self-interaction tends to spread a carrier. The trapped hole's energy is taken from its orbital, as calculated in the same structure without that carrier.", "At a charge of −1, it has 4 S at 2.38 Å, where Zn had 4 S at 2.35 Å. At a charge of +1, it has 4 S at 2.27 to 2.46 Å, where Zn had 4 S at 2.35 Å, and lies 0.6 Å off the site, and 2 S atoms have moved 0.9 Å off their sites, and two S have formed a bond of 2.13 Å.", "With self-interaction taken out, the study in r²SCAN traps a hole 0.40 eV from the valence-band top, at a charge of 0. Methods can differ by half an eV or more on such a carrier, even on one structure.", "These further numbers aren't settled. A state at a charge of 0 isn't counted, since a carrier is bound less than in r²SCAN with its self-interaction taken out. If it is counted, then by HSE06's own states, at +1, 0 and −1, the metastable (0/−1) lies 0.11 eV above the valence-band top. At a charge of 0 another structure lies 0.11 eV lower, but there a carrier has a wide orbital, which in so small a cell gains too much by exchange with itself.", "No starting structure put a second hole into the first one's distortion, so a state with two may lie lower than any here, which would deepen its level or add one.", "HSE06 often makes so wide a gap too narrow, by a few tenths of an eV or, in the widest, by over 2 eV, so levels may lie further from one edge or both than is given, and one just inside the true gap may be missed."]}, "run_times": {"this_property": ["Our DFT code, r²SCAN single point (20 atoms, 36 k-points): 17 s on 4 vCPUs (AMD EPYC).", "Our DFT code, HSE06 single point (20 atoms, 36 k-points): 94 s on 16 vCPUs (AMD EPYC).", "Our DFT code, r²SCAN single point with band energies (20 atoms, 64 k-points, bands at 4 k-points): 37 s on 4 vCPUs (AMD EPYC).", "Our DFT code, r²SCAN DFPT Γ-point phonons, permittivity and Born charges with their ground state (20 atoms, 49 k-points, further k-points of its own for the field's response): 2.1 min on 16 vCPUs (AMD EPYC).", "pydefect, finite-size charge corrections, 18 runs: 3 to 6 s each on 4 vCPUs, summing to 74 s.", "Its runs, timed or not, include those on the perfect crystal, and the semilocal search for the defect's structures."]}}